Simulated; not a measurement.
{"formula": "Pt6AgB3", "space_group": "Cm", "property": "optical response and colour of a metal", "method": {"name": "r²SCAN", "program": "dft", "known_error": "In our tests on 21 metals, its reflectance near 633 nm missed the measured one by 4 percentage points in the median, but by 19 to 28 in copper, TiN and AuAl₂, and in an earlier test by 38 in VN."}, "notes": ["The spectrum is that of independent particles, without local fields or spin–orbit coupling. The free electrons' damping isn't calculated, but taken as 0.1 eV. The transitions between bands are smeared by 0.1 eV, and their lifetimes, which would smooth peaks and dips, are left out.", "A reflectance is a flat surface's at normal incidence, and the colour is that of its mirror reflection in daylight. They and ε are means over polarisations. The film is free-standing and has that mean ε, and the sunlight is AM1.5G. The sphere is far smaller than the wavelength, and a value for a range is a mean over photon energy.", "The lowest plasmon is taken as the first energy at which ε₁ rises through zero with an ε₂ under 2, or under 5 if that zero is sharp."], "structure": {"cell": {"a": 5.62, "b": 9.545, "c": 5.483, "beta": 109.47}, "sites": [["Pt", "2a", 0, 0, 0], ["Pt", "2a", 0.0642, 0, 0.5315], ["Pt", "4b", 0.0009, 0.319, 0.544], ["Pt", "4b", 0.2635, 0.2475, 0.0213], ["Ag", "2a", 0.5393, 0, 0.106], ["B", "2a", 0.7227, 0, 0.6152], ["B", "4b", 0.1009, 0.1715, 0.2976]], "relaxed_in": "r²SCAN", "starting_structure": "a calculated one from the Alexandria database"}, "values": {"unscreened_plasma_energy_of_free_electrons_eV": 3.85, "least_unscreened_plasma_energy_over_polarisations_eV": 3.0, "polarisation_of_plasmon_and_onset": "in the direction in which the crystal conducts best", "lowest_plasmon_eV": null, "interband_onset_eV": null, "reflectance_percent": {"450 nm": 53, "550 nm": 54, "633 nm": 58, "650 nm": 59}, "permittivity_at_633_nm": {"ε1": -3.5, "ε2": 21}, "interband_ε2": {"0.5 eV": 88, "0.75 eV": 75, "1 eV": 47, "1.25 eV": 34, "1.5 eV": 30, "2 eV": 21, "3 eV": 13, "5 eV": 8.0}, "plasmonic_quality_−ε1/ε2_at_633_nm": 0.16, "colour_CIELAB": {"L*": 79, "a*": 1, "b*": 2, "C*": 3}, "sunlight_absorbed_by_an_opaque_piece_percent": 38, "daylight_through_a_10_nm_film_percent": 23, "width_of_hyperbolic_range_eV": 0.0, "absorption_of_a_small_sphere_in_water_um2_per_um3": {"400 to 700 nm": 16, "700 to 1350 nm": 4.6}, "mean_interband_ε2_from_800_to_2500_nm": 53}, "ground_state": {"method": "r²SCAN", "program": "dft", "energy_above_hull_meV_per_atom": 56, "magnetic_order": "none"}, "notes_on_the_results": {"notes": ["The free electrons' plasma energy is 3.85 eV (4.5 nearly perpendicular to the ab plane, 4.0 along b and 3.0 at 8° from a). The plasmon is given for light polarised in the direction in which the crystal conducts best. That polarisation's ε₁ first rises through zero at 1.76 eV, but with an ε₂ of 20 that is too damped to count as a plasmon. That polarisation has no plasmon up to 24 eV.", "Up to 8 eV, the mean ε₂ of the transitions between bands has a local peak of 91 at 0.6 eV. For light polarised in the direction in which the crystal conducts best, the ε₂ of the transitions between bands is already over 1 at 0.3 eV, the lowest energy that is looked at, so no onset is given.", "At 633 nm, by axis, ε is −7.6 + 19i along b, −5.2 + 25i nearly perpendicular to the bc plane and 2.3 + 20i at 9° from c. Depending on the polarisation, the reflectance runs from 52 to 62%, a contrast of 10 points.", "The absorption of a small sphere of it in water has no strong, clear peak between 0.5 and 5 eV, but rises to 56 μm² per μm³ by 5 eV. The sphere's plasmon needs ε₁ near −3.5 and a small ε₂.", "From 3.71 eV to 7.16 eV, ε₁ is negative for one polarisation and positive for another, and that is the widest of several such stretches. But to count as hyperbolic it has to be larger in size than ε₂ in both, and no such range is 0.05 eV wide. Within that stretch it comes nearest at 6.80 eV, where ε is −0.48 + 6.5i nearly perpendicular to the bc plane and 0.43 + 6.5i at 6° from c.", "The remaining notes are on the crystal's structure and ground state.", "The crystal's relaxation began in space group P1 with 10 atoms in the primitive cell, and ended within 0.03 Å of the higher symmetry of space group Cm."]}, "run_times": {"this_property": ["r²SCAN single point with independent-particle optics (10 atoms, 8×8×8 k-mesh, 143 bands, k·p interpolation between the k-points): 1.8 min on 16 vCPUs (AMD EPYC)."]}}